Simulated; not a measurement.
{"formula": "Mo2RuAl", "space_group": "Immm", "property": "plasma frequency and Fermi velocity", "method": {"name": "r²SCAN", "program": "The DFT code and BoltzTraP2 26.3.1", "known_error": "In our tests on 28 metals, its plasma frequencies missed the measured ones by 13% in the median and were mostly too high, most of all in the magnets Fe and FeSn, at 1.7 and 2.6 times the measured."}, "notes": ["BoltzTraP2 interpolated the bands from 12926 irreducible k-points. The sums over the Fermi surface are at 300 K, without spin–orbit coupling. The plasma frequency is Drude's, unscreened. All electrons are taken to have one mean free path λ, which isn't calculated. Correlations that make electrons heavier are left out."], "values": {"plasma_frequency_eV": 5.67, "rms_fermi_velocity_1e5_m_per_s": 6.32, "resistivity_times_mean_free_path_1e-16_ohm_m2": 10.3, "lowest_plasma_frequency_eV": 4.02, "highest_plasma_frequency_eV": 6.44, "resistivity_times_mean_free_path_along_best_axis_1e-16_ohm_m2": 8.33, "resistivity_times_mean_free_path_along_worst_axis_1e-16_ohm_m2": 17.1}, "structure": {"cell": {"a": 3.115, "b": 4.193, "c": 8.901}, "sites": [["Mo", "4i", 0, 0, 0.2462], ["Ru", "2b", 0, 0.5, 0.5], ["Al", "2d", 0.5, 0, 0.5]], "relaxed_in": "r²SCAN", "starting_structure": "a calculated one from the Alexandria database"}, "ground_state": {"method": "r²SCAN", "program": "dft", "energy_above_hull_meV_per_atom": 65, "magnetic_order": "none"}, "notes_on_the_results": {"notes": ["The plasma frequency is 6.44 eV along b, 6.24 along a and 4.02 along c, with a root mean square of 5.67. On their own k-mesh, these sums have 0.45 states per eV and atom at the Fermi level.", "The resistivity times λ is 8.33 × 10⁻¹⁶ Ω m² along a, 8.98 along b and 17.1 along c, with a harmonic mean of 10.3."]}, "run_times": {"this_property": ["r²SCAN single point with band energies, 6 runs (4 atoms, 960 k-points): from 8 s (bands at 210 k-points) to 16 s (bands at 320 k-points) on 4 vCPUs (AMD EPYC), summing to 70 s.", "r²SCAN single point with band energies, 9 runs (4 atoms, 960 k-points): from 8 s (bands at 2,154 k-points) to 14 s (bands at 2,116 k-points) on 16 vCPUs (AMD EPYC), summing to 93 s.", "BoltzTraP2, band interpolation and Boltzmann transport, 3 runs (4 atoms, 5 bands): from 9 s (210 irreducible k-points) to 14 s (1,455 irreducible k-points) on 4 vCPUs (Intel Xeon), summing to 33 s.", "BoltzTraP2, band interpolation and Boltzmann transport, 2 runs (4 atoms, 5 bands): 66 s (4,232 irreducible k-points) and 11 min (12,926 irreducible k-points) on 32 vCPUs.", "Together these used 6.8 vCPU-hours."]}}